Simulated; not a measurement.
{"formula": "Na3CoCl6", "space_group": "P-1", "property": "relaxed structure and formation energy", "method": {"name": "r²SCAN+U (U = 2.3 eV on Co)", "program": "dft", "known_error": "On oxides and halides with a U in our tests, it missed measured formation enthalpies by 0.03 eV per atom and volumes by 1% on average. Its competing phases and elements may have used any of our builds. Put on one zero, their energies agreed within 0.13 meV per atom in nine of ten, but about one magnetic run in fifty ended in another state."}, "notes": ["A learned potential took the relaxation's first steps, and DFT finished it. No distortion of lower symmetry was looked for, except any that an order of spins or orbitals brings, so the crystal may be unstable against one.", "The hull is built from a list of measured and predicted phases of these elements, in the same method. Most of those were relaxed by a learned potential and then loosely by DFT, which in a few left the potential's cell as it was.", "The energies of the metals with a U, and of O₂, F₂ and Cl₂, each have a shift that is fitted to measured formation enthalpies.", "A label such as Na1 counts that element's sites, in the structure's order.", "The crystal's structure is within 0.1 Å of space group R-3.", "The formation energy is relative to bcc Na, Co's fitted energy and Cl₂'s fitted energy.", "Our list of phases has no other structure of this formula, so none was compared.", "Its gap is called direct or indirect in the zone of the magnetic cell, which is twice as large as the crystal's primitive cell and folds its bands.", "In our tests on five chlorides and bromides, the gap in r²SCAN with a U was up to 1.5 eV too narrow.", "r²SCAN+U can choose the wrong magnetic order, or give one to a crystal that really has none.", "With a U, an order of the d orbitals can distort a crystal far more than it really does."], "caution": "Some of these results are doubtful; see the notes after them.", "values": {"formation_energy_eV_per_atom": -1.505, "energy_above_hull_meV_per_atom": 69, "band_gap_eV": 1.2, "gap_is_direct": false, "least_direct_gap_eV": 1.23, "density_g_per_cm3": 2.34, "volume_Å3_per_atom": 24.14, "magnetic_order": "antiferromagnetic", "kind_of_order_is_decided_in_this_method": true, "net_moment_μB_per_formula_unit": 0.0, "dimensions_of_bonding": 3, "is_polar": false, "nearest_neighbours_Å": {"Co–Cl": 2.37, "Na–Cl": 2.75}, "neighbours": {"Na1, Na2 and Na3": "6 Cl at 2.75 to 2.86 Å", "Co1 and Co2": "6 Cl at 2.37 to 2.41 Å [CoCl₆ octahedron]", "Cl1, Cl2, Cl3, Cl4, Cl5 and Cl6": "1 Co at 2.37 to 2.41 Å and 3 Na at 2.75 to 2.86 Å"}, "shortest_distances_of_other_pairs_Å": {"Na–Co": 3.86}, "lowest_mixture_of_other_formulas": [{"formula": "NaCl", "space_group": "Fm-3m", "share_of_atoms": 0.6, "formation_energy_eV_per_atom": -2.086, "structure_is_from": "the Materials Project"}, {"formula": "CoCl2", "space_group": "R-3m", "share_of_atoms": 0.3, "formation_energy_eV_per_atom": -1.074, "structure_is_from": "the Materials Project"}, {"formula": "Cl2", "share_of_atoms": 0.1}], "energy_above_that_mixture_meV_per_atom": 69}, "structure": {"cell": {"a": 7.817, "b": 7.824, "c": 7.899, "alpha": 90.63, "beta": 91.14, "gamma": 90.96}, "sites": [["Na", "2i", 0.0743, 0.5833, 0.7468], ["Na", "2i", 0.2499, 0.9305, 0.419], ["Na", "2i", 0.4205, 0.2563, 0.9287], ["Co", "1a", 0, 0, 0], ["Co", "1h", 0.5, 0.5, 0.5], ["Cl", "2i", 0.0517, 0.9309, 0.7089], ["Cl", "2i", 0.0699, 0.2916, 0.9533], ["Cl", "2i", 0.2136, 0.5659, 0.4191], ["Cl", "2i", 0.2913, 0.9546, 0.0727], ["Cl", "2i", 0.4207, 0.2148, 0.5681], ["Cl", "2i", 0.4351, 0.5832, 0.7861]], "relaxed_in": "r²SCAN+U (U = 2.3 eV on Co)", "before_relaxation": {"source": "a calculated one from the Alexandria database", "space_group": "R-3", "cell": {"a": 11.092, "c": 13.442}, "sites": [["Na", "18f", 0.0554, 0.2699, 0.2012], ["Co", "3a", 0, 0, 0], ["Co", "3b", 0, 0, 0.5], ["Cl", "18f", 0.0185, 0.1782, 0.4037], ["Cl", "18f", 0.0386, 0.1832, 0.9014]]}}, "notes_on_the_results": {"notes": ["The crystal's relaxation began in space group R-3 with 20 atoms in the primitive cell, and didn't keep that symmetry.", "Through its 6 Cl, each Na shares edges with 4 Na and 2 Co, and corners with 4 Na (Na–Cl–Na 118 to 121°) and 2 Co. Through its 6 Cl, each Co shares edges with 6 Na, and corners with 6 Na.", "Occupations of the d shells' natural orbitals, out of 1 for each spin, with U = 2.3 eV on Co: Co1, majority 1.00 × 5 and minority 1.00, 0.47, 0.39, 0.09, 0.08; Co2, majority 1.00 × 5 and minority 1.00, 0.47, 0.39, 0.09, 0.08.", "The electrons with a U may settle in several states, and this is the lowest that a search found in this cell. The orbitals with a U have less symmetry than the starting structure, and the atoms were free to follow."]}, "run_times": {"relaxation_and_ground_state": ["The learned potential PET-OMat, first guess at the structure, which DFT may not use (20 atoms): 9 s on 4 vCPUs (Intel Xeon).", "r²SCAN+U single point (20 atoms, 3×3×3 k-mesh, spin-polarised): 5.8 min on 4 vCPUs (Intel Xeon).", "r²SCAN+U search for the lowest filling of the orbitals, 2 runs (20 atoms, spin-polarised, light settings): 13 min (8 k-points) and 15 min (2×2×2 k-mesh) on 4 vCPUs (Intel Xeon).", "r²SCAN+U search for the lowest filling of the orbitals (40 atoms, 4 k-points, spin-polarised, light settings): 38 s on 16 vCPUs (Intel Xeon).", "r²SCAN+U single point, 6 runs (20 atoms, 3×3×3 k-mesh): from 21 s (light settings) to 1.8 min (spin-polarised) on 4 vCPUs (Intel Xeon), summing to 7.0 min.", "r²SCAN+U single point, 20 runs (spin-polarised): from 7 s (20 atoms, 48 k-points, light settings) to 1.8 min (40 atoms, 48 k-points) on 16 vCPUs, summing to 13 min.", "r²SCAN+U relaxation, 8 runs: from 16 s (20 atoms, 16 k-points, spin-polarised, 7 steps) to 57 s (20 atoms, 3×3×3 k-mesh, spin-polarised, 5 steps) on 16 vCPUs, summing to 4.1 min.", "r²SCAN+U single point with band energies, 2 runs (40 atoms, 48 k-points, spin-polarised): 1.9 min (bands at 77 k-points) and 2.0 min (bands at 51 k-points) on 16 vCPUs (Intel Xeon).", "Together these used 8.5 vCPU-hours."]}}